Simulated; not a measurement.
{"formula": "Cu3AsO6", "space_group": "C2/c", "property": "relaxed structure and formation energy", "method": {"name": "r²SCAN", "program": "dft", "known_error": "On oxides and halides in our tests, it missed measured formation enthalpies by 0.07 eV per atom and volumes by 1% on average. Its competing phases and elements may have used any of our builds. Put on one zero, their energies agreed within 0.13 meV per atom in nine of ten, but about one magnetic run in fifty ended in another state."}, "notes": ["A learned potential took the relaxation's first steps, and DFT finished it. No distortion of lower symmetry was looked for, except any that an order of spins or orbitals brings, so the crystal may be unstable against one.", "The hull is built from a list of measured and predicted phases of these elements, in the same method. Most of those were relaxed by a learned potential and then loosely by DFT, which in a few left the potential's cell as it was.", "In our tests the cohesive energies of 22 transition metals missed by 0.4 eV per atom on average, and a compound carries its elements' errors in proportion.", "A label such as Cu1 counts that element's sites, in the structure's order.", "The formation energy is relative to fcc Cu, black As (not its usual form) and O₂ molecules.", "Our list of phases has no other structure of this formula, so none was compared.", "r²SCAN can choose the wrong magnetic order, or give one to a crystal that really has none."], "caution": "Some of these results are doubtful; see the notes after them.", "structure": {"cell": {"a": 8.428, "b": 8.403, "c": 5.736, "beta": 92.85}, "sites": [["Cu", "4e", 0, 0.5668, 0.25], ["Cu", "8f", 0.1302, 0.1316, 0.4177], ["As", "4c", 0.25, 0.25, 0], ["O", "8f", 0.1028, 0.1019, 0.0818], ["O", "8f", 0.1159, 0.4129, 0.0527], ["O", "8f", 0.1708, 0.2661, 0.6909]], "relaxed_in": "r²SCAN", "before_relaxation": {"source": "a calculated one from the Alexandria database", "space_group": "R-3", "cell": {"a": 8.38, "c": 10.412}, "sites": [["Cu", "18f", 0.0485, 0.2575, 0.2062], ["As", "3a", 0, 0, 0], ["As", "3b", 0, 0, 0.5], ["O", "18f", 0.0388, 0.1902, 0.8864], ["O", "18f", 0.0453, 0.205, 0.4027]]}}, "values": {"formation_energy_eV_per_atom": -0.86, "energy_above_hull_meV_per_atom": 74, "cohesive_energy_eV_per_atom": 4.02, "band_gap_eV": 0.24, "gap_is_direct": false, "least_direct_gap_eV": 0.29, "density_g_per_cm3": 5.92, "volume_Å3_per_atom": 10.14, "magnetic_order": "antiferromagnetic", "kind_of_order_is_decided_in_this_method": true, "net_moment_μB_per_formula_unit": 0.0, "dimensions_of_bonding": 3, "is_polar": false, "nearest_neighbours_Å": {"As–O": 1.81, "Cu–O": 1.94}, "neighbours": {"Cu1": "6 O (2 at 1.96, 2 at 2.00 and 2 at 2.05 Å)", "Cu2": "6 O (5 at 1.94 to 2.19 and 1 at 2.82 Å) [2 more O at 3.15 to 3.16 Å]", "As": "6 O (2 at 1.81, 2 at 1.83 and 2 at 1.87 Å) [AsO₆ octahedron, angles 85 to 95°]", "O1": "1 As at 1.83 Å and 3 Cu (1 at 1.94, 1 at 1.98 and 1 at 2.19 Å)", "O2": "1 As at 1.81 Å and 3 Cu (1 at 1.96, 1 at 2.00 and 1 at 2.82 Å)", "O3": "1 As at 1.87 Å and 3 Cu (1 at 1.95, 1 at 2.01 and 1 at 2.05 Å)"}, "shortest_distances_of_other_pairs_Å": {"Cu–As": 2.83, "Cu–Cu": 2.85}, "lowest_mixture_of_other_formulas": [{"formula": "Cu3(AsO4)2", "space_group": "P-1", "share_of_atoms": 0.65, "formation_energy_eV_per_atom": -1.077, "structure_is_from": "the Materials Project"}, {"formula": "Cu3O4", "space_group": "P2_1/c", "share_of_atoms": 0.35, "formation_energy_eV_per_atom": -0.668, "structure_is_by_analogy": true}], "energy_above_that_mixture_meV_per_atom": 74}, "notes_on_the_results": {"notes": ["The crystal's relaxation began in space group R-3 with 20 atoms in the primitive cell, and didn't keep that symmetry.", "Through its 6 O, each Cu shares edges with 4 Cu and 2 As, and corners with 4 Cu (Cu–O–Cu 110 to 122°) and 2 As. Through its 6 O, As shares edges with 6 Cu, and corners with 6 Cu.", "The band gap is indirect, from a point near k = (0.24, 0, −0.02) to the zone-boundary point k = (0.5, 0.5, 0). The least direct gap lies at a point near k = (0.18, 0, −0.02). Here k is in the reciprocal axes of the conventional cell.", "Without a U, the gap in r²SCAN of a compound with moments on an open d shell can be several times too narrow."]}, "run_times": {"relaxation_and_ground_state": ["The learned potential PET-MAD, first guess at the structure, which DFT may not use (20 atoms): 15 s on 4 vCPUs (Intel Xeon).", "r²SCAN single point, 2 runs (20 atoms): 10 s (128 k-points, light settings) and 17 s (54 k-points, spin-polarised) on 4 vCPUs (AMD EPYC).", "r²SCAN single point, 28 runs (spin-polarised): from 8 s (20 atoms, 128 k-points, light settings) to 2.2 min (40 atoms, 216 k-points) on 16 vCPUs, summing to 13 min.", "r²SCAN relaxation, 7 runs (spin-polarised): from 23 s (20 atoms, 196 k-points, 7 steps) to 2.5 min (40 atoms, 100 k-points, 15 steps) on 16 vCPUs, summing to 13 min.", "r²SCAN single point, 27 runs (spin-polarised): from 18 s (20 atoms, 48 k-points) to 8.7 min (20 atoms, 432 k-points) on 4 vCPUs (Intel Xeon), summing to 68 min.", "r²SCAN single point, 3 runs (spin-polarised): from 1.7 min (40 atoms, 216 k-points) to 6.6 min (40 atoms, 512 k-points) on 16 vCPUs (Intel Xeon), summing to 12 min.", "r²SCAN relaxation, 2 runs (20 atoms, 96 k-points, spin-polarised): 5.4 min (2 steps) and 6.0 min (7 steps) on 4 vCPUs (Intel Xeon).", "r²SCAN relaxation, 2 runs (20 atoms, 200 k-points, spin-polarised, 6 steps): 39 s to 1.9 min each on 16 vCPUs (Intel Xeon).", "r²SCAN single point with band energies (20 atoms, 432 k-points, bands at 205 k-points, spin-polarised): 5.5 min on 16 vCPUs (Intel Xeon).", "r²SCAN single point with band energies (20 atoms, 432 k-points, bands at 37 k-points, spin-polarised): 4.4 min on 4 vCPUs (Intel Xeon).", "Together these used 18 vCPU-hours."]}}